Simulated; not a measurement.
{"formula": "Ba2TeSe2", "space_group": "I4/mmm", "property": "point defect", "of": {"defect": "As on Se's site"}, "method": {"name": "r²SCAN+rVV10 supercell at one k-point, searched from several starting structures in PBEsol, corrected for its size, and set against HSE06's band edges", "program": "VASP 6.6.1, with our DFT code for the band edges and the permittivity, and pydefect 0.10.1 for the correction", "known_error": "Twenty-four acceptors' levels were 0.26 eV from measured ones on average, and mostly too deep, and localised holes were up to 0.8 eV too deep; formation energies were 0.5 eV off for Schottky and Frenkel pairs, nearly all in halides, and a like calculation of neutral oxygen vacancies was 0.8 eV off."}, "notes": ["Charges from +1 to −1 were calculated, in a supercell of 50 atoms whose images lie 11.0 Å apart. There, at one mean-value k-point, away from Γ, VASP relaxed ten defect structures with PBEsol, and then, with r²SCAN+rVV10, the best at each charge that the defect held. A relaxation stops, often at its first step in the second functional, once it is predicted to gain under 4 meV more in the first or 8 meV in the second, and that gain is counted. One that runs out of steps may have up to 50 meV left. The size correction (after Kumagai and Oba) uses a static permittivity of 12 to 27 by axis.", "The remaining notes are on the crystal's structure and ground state.", "The gap in r²SCAN+rVV10 is typically 20 to 30% too narrow, by our tests."], "caution": "Some of these results are doubtful; see the notes after them.", "values": {"host_band_gap_eV": 1.97, "stable_charges": [1, 0, -1], "transition_levels": [{"charges": "+1/0", "above_valence_band_eV": null, "below_conduction_band_eV": null}, {"charges": "0/-1", "above_valence_band_eV": 0.83, "below_conduction_band_eV": 1.13, "kind": "hole localised at the defect"}], "formation_energy_with_fermi_level_at_valence_band_top_eV": {"+1": 1.54, "0": 1.78, "-1": 2.61}, "formation_energy_with_fermi_level_in_mid_gap_eV": 1.63, "growth_for_these_energies": {"favours_the_defect": "most", "chemical_potentials_from_elements_at_0_K_eV": {"As": -0.03, "Se": -0.45}, "in_equilibrium_with": ["the phases into which the crystal would decompose, in its place", "elemental Te", "solid BaSe from the Materials Project", "solid BaTe₃ from the Materials Project", "solid Ba₂As₂Se₅ from the Materials Project"]}, "unpaired_electrons": {"+1": 2, "0": 1, "-1": 0}, "capture_of_a_carrier": {"charge_before": 0, "captures": "electron", "zero_phonon_line_eV": 1.13, "relaxation_energy_eV": 0.4, "mean_phonon_energy_meV": 14, "huang_rhys_factor": 27.9, "classical_barrier_to_nonradiative_capture_eV": 0.34, "emission_peak_if_radiative_eV": 0.74, "emission_width_at_300_K_eV": 0.34}}, "structure": {"cell": {"a": 4.527, "c": 16.624}, "sites": [["Ba", "4e", 0, 0, 0.3676], ["Te", "2a", 0, 0, 0], ["Se", "4e", 0, 0, 0.1709]], "relaxed_in": "r²SCAN+rVV10", "starting_structure": "a calculated one from the Alexandria database"}, "ground_state": {"method": "r²SCAN+rVV10", "program": "our DFT code", "energy_above_hull_meV_per_atom": 30, "magnetic_order": "none"}, "notes_on_the_results": {"notes": ["Aligned by the mean electrostatic potential, HSE06's valence-band top lies 0.29 eV below r²SCAN+rVV10's, and its conduction-band bottom 0.19 eV above r²SCAN+rVV10's, whose gap is 1.49 eV with the supercell's settings. These values leave out spin–orbit coupling, which narrows the ground state's gap by 0.09 eV. Unless it is said below, a deep level stays put while those edges move, so its depth changes by that edge's shift.", "The level (+1/0) isn't settled, since if the localised hole comes out too deep, it comes out too near the valence band. The crossing (+1/−1) doesn't depend on that, and lies 0.54 eV above the valence-band top. At the level (0/−1) the hole is localised on a single As (one with 1 Te neighbour). Its energy is taken from the orbital that it empties, in the distorted cell with that orbital filled, since r²SCAN would spread it out, and moves with the valence-band top from r²SCAN to HSE06.", "At a charge of −1, it has 1 Te at 2.67 Å and 5 Ba at 3.11 to 3.24 Å, where Se had 1 Te at 2.84 Å and 5 Ba at 3.27 Å. At a charge of +1, with two unpaired electrons and 67% of the atoms' spin on one As and one Te, it has 1 Te at 2.55 Å and 5 Ba at 3.35 to 3.45 Å, where Se had 1 Te at 2.84 Å and 5 Ba at 3.27 Å. At a charge of 0 the defect has the localised hole. 48% of its orbital is on one As, with 16% on one Te nearby. The As's bond to Te, of 2.67 Å, shortens by 0.07 Å. Farther out, one Ba at 3.11 Å moves most, by 0.22 Å outwards.", "These energies put the crystal 30 meV per atom above its competing phases of other formulas, so it is taken as level with them, which narrows the chemical potentials' range or fixes them.", "At a charge of 0 the defect can capture an electron from the conduction-band bottom, which frees 1.13 eV. The atoms then move, by 4.6 amu^½ Å in mass-weighted distance, and give 0.40 eV to phonons, so the emission peaks at 0.74 eV. Of that relaxation, 0.14 eV is the correction for the cell's size, mostly for the ions' polarisation beyond it. The motion and its forces are only those within the cell. By the forces that set off that motion, the phonons' mean energy is 14 meV, and so the Huang–Rhys factor is 28. That makes the band 0.18 eV wide at half its height in the cold, and 0.34 eV at 300 K. The two states' parabolas cross 0.34 eV up, which is the classical barrier to capture without light. Any error in HSE06's gap passes into these energies. Stiff modes rule the phonons' mean energy, so the Huang–Rhys factor is a lower bound. The electron is taken from its band's edge, though by this method it first traps itself in this crystal, by 0.31 eV, which would lower the zero-phonon line by as much. In our tests in GaN, this method's emission peaks were 0.15 to 0.9 eV too low.", "At a charge of +1 at least one starting structure didn't settle, or rearranged the whole cell, and is left out.", "These numbers aren't settled, and are only for information. Counted from the valence-band top, the runs put the level (+1/0) at 0.24 eV.", "The charge 0 is stable by only 0.29 eV, which is within this method's error, so it may not be stable at all. Each charge's spin was chosen at a k-point that splits degenerate levels, and in PBEsol unless another came close there, so a higher one may be the true one. Only the nearest neighbours are listed, so longer bonds may be left out."]}, "run_times": {"this_property": ["Our DFT code, r²SCAN single point, 2 runs (5 atoms): 6 s (75 k-points) and 6 s (243 k-points) on 4 vCPUs (AMD EPYC).", "Our DFT code, r²SCAN single point with band energies, 3 runs (5 atoms, 75 k-points): from 7 s (bands at 16 k-points) to 11 s (bands at 56 k-points) on 4 vCPUs (AMD EPYC), summing to 25 s.", "Our DFT code, HSE06 single point with band energies (5 atoms, 75 k-points, bands at 5 k-points): 60 s on 16 vCPUs (Intel Xeon).", "Our DFT code, r²SCAN single point with band energies (5 atoms, 147 k-points, bands at 4 k-points): 6 s on 4 vCPUs (Intel Xeon).", "Our DFT code, r²SCAN DFPT Γ-point phonons, permittivity and Born charges with their ground state (5 atoms, 100 k-points, 600-point k-mesh for the density and further k-points of its own for the field's response): 98 s on 4 vCPUs (Intel Xeon).", "pydefect, finite-size charge corrections, 33 runs: 2 to 6 s each on 4 vCPUs (AMD EPYC), summing to 2.1 min.", "Its runs, timed or not, include those on the perfect crystal, and any on an element, but not those behind its hull of competing phases."]}}